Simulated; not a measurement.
{"property": "XPS core-level shifts at a defect", "host": "quartz-type GeO₂", "formula": "GeO2", "space_group": "P3_121", "defect": "Si on a site of Ge next to Y on a site of Ge", "symbol": "Si_Ge–Y_Ge(-1)", "charge": -1, "series": ["Core-level shifts of Si in quartz-type GeO₂", "Core-level shifts of Y in quartz-type GeO₂", "Core-level shifts of the host's atoms around a guest on a site of Ge next to Y on a site of Ge in quartz-type GeO₂"], "method": "Every value is calculated by DFT, and not measured, in the plane-wave PAW program VASP 6.6.1. The cell has 126 sites, on a lattice from r²SCAN in our DFT code, with one mean-value k-point, a cutoff of 410 eV, a finer grid for the density than usual and the PAW files Ge_d_GW, O, Si_GW and Y_sv. The start is the lowest state of this charge in an earlier search of many sites, shapes and spins, in r²SCAN and HSE06. Its relaxation is in the meta-GGA r²SCAN, as a closed shell. That state's bonds, charges and core levels are used to choose at most three atoms, within 5.5 Å of the defect. On that structure, r²SCAN, the screened hybrid HSE06 and the GGA PBEsol give each one's binding energy as the difference of two total energies (ΔSCF), without and with a whole core hole. Its electron leaves the cell, the valence electrons relax, and the atoms and the other core electrons are held. The hole has no spin, and there is no spin–orbit coupling. Such an energy holds a constant of the PAW file, so only its shift is given, from a reference in the same supercell. Our own code aligns each cell with the perfect one by its far atoms' core levels, and takes out the potential of a charged defect's images, as Kumagai and Oba's point charges (Phys. Rev. B 89, 195205) in the crystal's calculated static permittivity. Bader charges are from critic2, with the smooth valence density summed in the whole density's basins, so they can differ from all-electron ones. The warm-ups start from neutral atoms' density, which in a charged cell draws a harmless warning from VASP's mixer (BRMIX).", "definitions": "A positive shift is to a higher binding energy. It's that between two peaks of one sample, with one Fermi level, in the limit of few defects. A defect that moves the Fermi level also moves all the peaks together, which isn't counted. A charged defect's own potential is counted, with no screening by free carriers or by a nearby defect of the other sign. The initial-state part is from the Kohn–Sham core level in the ground state, and the screening part is the rest, which is negative where the electrons screen the hole better than at the reference. The final state is the one that an SCF with a closed shell reached, and there are no satellites, widths or intensities. Few atoms lie beside a dilute defect, so a shift doesn't show that its peak could be seen. A small v is a vacancy.", "lab_check": "This method missed its lab check, whose mark was a mean miss of 25%. On 36 shifts of a host's atom with one or two known bonds changed, r²SCAN's mean miss was 0.63 eV, or 56% of the measured shifts' mean size (59% in HSE06 and 52% in PBEsol). Of the 34 that were measured at 0.3 eV or more, it gave 33 the right sign and 1 almost no shift, but it gave the smaller shift of Si–H in silicon the wrong sign. All are lines of O, C, Si, Ge or As, so no metal's line was checked, and none was measured at a lone defect in a bulk crystal. They are of the same bond at a surface, at an interface or in a film, where its strain, screening and charge differ. Our shift was too large in 13 of the 14 where our defect was charged (mostly O–H), and too small in 15 of the 22 where it was neutral. On 6 shifts between two forms of a guest, mostly in heavily doped or implanted samples, r²SCAN's mean miss was 2.55 eV (89%), with every sign right. Most of that miss is from two shifts in SiO₂ between forms of opposite charge, which it made about 2.5 times too large.", "known_error": "In our tests in r²SCAN, a cell about twice as large moved 35 shifts at 16 charged defects by a mean 0.02 eV (1.5% of their mean size) and at most 0.08, and 12 shifts at 6 neutral ones by a mean 0.04 eV (6%) and at most 0.15, at a deep defect in silicon. A cutoff of 600 eV with harder PAW files for the light elements moved 20 shifts by a mean 0.01 eV (0.7%). Like atoms' core levels in the perfect cells differ by up to 0.04 eV, and mostly by under 0.01, so a shift of under 0.1 eV means little. Searching 61 defects again, with three times the random moves, found a lower state at 7 of their 183 stable charges (4%).", "notes": ["In our tests on a few gas molecules, the frozen core of this PAW file for Si made Si 2p shifts about 10% larger than all-electron ΔSCF's in PySCF with bonds to F or Cl, and about 20% with bonds to O."], "lines": [{"line": "Si 2p", "atom": "Si1", "which": "the defect's own Si", "neighbours_in_r²SCAN": "4 O at 1.58 to 1.65 Å", "Bader_charge_in_r²SCAN_e": 3.22, "against": "the line of Si_Ge(0) in the same crystal", "shift_eV": {"r²SCAN": -1.19, "HSE06": -1.21, "PBEsol": -1.16}, "agreement_between_methods": "The three methods agree on the sign. They span 0.05 eV, or 4% of their mean size.", "parts_in_r²SCAN_eV": {"initial_state": -1.16, "screening": -0.03}, "alignment_and_images_included_in_r²SCAN_eV": -0.5, "reference_sites_in_r²SCAN": [{"neighbours": "4 O at 1.63 Å", "Bader_charge_e": 3.24}]}, {"line": "Y 3d", "atom": "Y2", "which": "the defect's own Y", "neighbours_in_r²SCAN": "4 O at 2.10 to 2.12 Å", "Bader_charge_in_r²SCAN_e": 2.24, "against": "the line of Y_Ge(-1) in the same crystal", "shift_eV": {"r²SCAN": 0.01, "HSE06": 0.02, "PBEsol": 0.02}, "agreement_between_methods": "The three methods agree that it's within 0.1 eV of zero. They span 0.01 eV.", "parts_in_r²SCAN_eV": {"initial_state": -0.03, "screening": 0.04}, "alignment_and_images_included_in_r²SCAN_eV": 0.02, "reference_sites_in_r²SCAN": [{"neighbours": "4 O at 2.11 to 2.12 Å", "Bader_charge_e": 2.23}]}, {"line": "O 1s", "atom": "O3", "which": "the O whose bonds the defect changes most, or one of several such, which is on or near a site of its own, 1.6 Å from the nearest part of the defect", "neighbours_in_r²SCAN": "1 Si at 1.58 Å and 1 Y at 2.10 Å", "Bader_charge_in_r²SCAN_e": -1.54, "against": "the line of O in the perfect crystal", "shift_eV": {"r²SCAN": -2.18, "HSE06": -2.24, "PBEsol": -2.13}, "agreement_between_methods": "The three methods agree on the sign. They span 0.11 eV, or 5% of their mean size.", "parts_in_r²SCAN_eV": {"initial_state": -2.49, "screening": 0.31}, "alignment_and_images_included_in_r²SCAN_eV": -0.5, "reference_sites_in_r²SCAN": [{"neighbours": "2 Ge at 1.75 to 1.76 Å", "Bader_charge_e": -1.26}]}], "structure_in_r²SCAN": {"shape": "One Si lies on a 4-fold site of Ge, with 4 O at 1.58 to 1.65 Å. One Y lies on a 4-fold site of Ge, with 4 O at 2.10 to 2.12 Å. Those two atoms are 3.32 Å apart.", "largest_force_eV_per_Å": 0.03, "triplet_above_the_closed_shell_at_this_structure_and_k_point_eV": 4.15, "nearest_and_most_shifted_atoms": {"columns": "atom, x, y and z (Å from the defect's middle), Bader charge (e), and initial-state shift (eV; Ge 2p, O 1s, Si 2p and Y 3d) from its own site in the perfect crystal, or for one of the defect's own atoms from its reference", "rows": ["Si1 -0.387 1.273 -0.989 +3.22 -1.16", "Y2 0.387 -1.272 0.989 +2.24 -0.03", "O3 -0.724 0.343 0.248 -1.54 -2.49", "O4 -1.078 0.714 -2.371 -1.45 -0.92", "O5 1.207 1.359 -1.381 -1.44 -0.85", "O6 -0.909 2.772 -0.545 -1.43 -0.84", "O7 1.726 -1.676 -0.589 -1.29 -2.13", "O8 -0.772 -2.928 1.605 -1.31 -2.00", "O9 1.670 -0.947 2.640 -1.29 -2.10", "Ge10 -1.836 3.036 0.926 +2.51 -0.47", "Ge11 -2.763 0.715 -2.794 +2.52 -0.49", "Ge12 2.118 0.658 -2.701 +2.54 -0.50", "O13 -3.558 1.318 -1.349 -1.26 -0.48", "O14 -0.923 3.455 -3.303 -1.26 -0.54", "O15 -1.042 0.483 3.338 -1.27 -0.33", "O16 -1.025 -3.081 -1.329 -1.26 -0.37", "Ge17 2.317 0.579 3.016 +2.48 -1.07", "Ge18 -0.372 -3.886 2.962 +2.48 -0.97", "Ge19 2.324 -3.221 -0.966 +2.48 -1.08"]}, "references": {"Si_Ge(0)": "One Si lies on a 4-fold site of Ge, with 4 O at 1.63 Å.", "Y_Ge(-1)": "One Y lies on a 4-fold site of Ge, with 4 O at 2.11 to 2.12 Å."}, "primitive_cell_Å": ["4.9873 0.0000 0.0000", "-2.4936 4.3191 0.0000", "0.0000 0.0000 5.6746"], "supercell_matrix": [[0, 1, -2], [2, -1, 0], [-3, -2, 0]], "nearest_image_Å": 12.4}, "run_times": ["r²SCAN relaxation in VASP, with core levels and a triplet's single point, 3 runs (126 atoms): 1,317 to 1,972 s each on 16 vCPUs (AMD EPYC, Intel Xeon).", "r²SCAN relaxation of the perfect cell in VASP, with core levels (126 atoms): 855 s on 16 vCPUs (AMD EPYC).", "r²SCAN single point in VASP, and its Bader charges in critic2, 4 runs (126 atoms): 303 to 512 s each on 16 vCPUs (AMD EPYC, Intel Xeon).", "r²SCAN single points without a core hole and with each, in VASP, from a semilocal warm-up, 4 runs (126 atoms): 571 to 1,438 s each on 16 vCPUs (AMD EPYC, Intel Xeon).", "HSE06 single point without a core hole, in VASP, from a semilocal warm-up, 4 runs (126 atoms): 973 to 1,866 s each on 16 vCPUs (AMD EPYC, Intel Xeon).", "HSE06 single point with a core hole, in VASP, from a semilocal warm-up, 6 runs (126 atoms): 904 to 1,567 s each on 16 vCPUs (AMD EPYC, Intel Xeon).", "PBEsol single points without a core hole and with each, in VASP, from a semilocal warm-up, 4 runs (126 atoms): 282 to 695 s each on 16 vCPUs (AMD EPYC, Intel Xeon).", "PBEsol single point without a core hole, in VASP, from a semilocal warm-up (126 atoms): 123 s on 16 vCPUs (AMD EPYC)."]}